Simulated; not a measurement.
{"formula": "CaFeNiAs2", "space_group": "I-4m2", "property": "core-level shift in X-ray photoemission", "of": {"line": "Ca 2p", "reference": "calcium, in space group 225"}, "method": {"name": "r²SCAN without spin–orbit coupling, with a core electron lifted to the Fermi level on one atom in a supercell of 60 atoms, and the valence electrons relaxed (ΔSCF). Our own script subtracts the reference crystal's result", "program": "VASP 6.6.1", "known_error": "Our only tests on magnets were ten lines of Fe, Co, Ni, NiO, Co₃Sn₂S₂, CuBi₂O₄ and VN (to which r²SCAN gives moments), of which divalent Cu's lay 1.5 eV below the measured one, and the others from 0.7 below to 0.4 above, while in ionic oxides without moments most lines were about 1 eV too high."}, "notes": ["A positive shift is a higher binding energy than the reference's. The initial-state part is from the level's depth in the ground state, and the screening part is positive where the hole is screened less well than in the reference. Satellites, vibrations and surfaces are left out.", "The level's depth is from the crystal's own cell, and the screening part from two runs of the supercell with the same settings, with the hole and without. There the hole's atom is a species of its own, and the others may have softer PAW files.", "The reference was calculated at its measured structure.", "The remaining notes are on the crystal's structure and ground state.", "r²SCAN puts the magnetic metals Cr, Fe and Co too low in energy beside many of their compounds, so one that has been made can seem unstable, most of all where that element is among its competing phases.", "r²SCAN can give a metal moments that are too large, or that the real one lacks, and can choose the wrong order."], "values": {"binding_energy_from_the_fermi_level_eV": 345.93, "binding_energy_shift_eV": -0.27, "initial_state_part_eV": -0.69, "screening_part_eV": 0.42, "counted_from": "the Fermi level", "reference_counted_from": "the Fermi level"}, "structure": {"cell": {"a": 3.988, "c": 10.929}, "sites": [["Ca", "2a", 0, 0, 0], ["Fe", "2c", 0, 0.5, 0.25], ["Ni", "2d", 0, 0.5, 0.75], ["As", "4e", 0, 0, 0.3647]], "relaxed_in": "r²SCAN", "starting_structure": "a calculated one from the Open Quantum Materials Database"}, "ground_state": {"method": "r²SCAN", "program": "our DFT code", "energy_above_hull_meV_per_atom": 12, "magnetic_order": "antiferromagnetic"}, "notes_on_the_results": {"notes": ["The spins were started in the crystal's antiferromagnetic order. The reference, calcium, is calculated with no moments allowed, so any shift includes what the moments themselves do."]}, "run_times": {"this_property": ["VASP, r²SCAN ground state with its core levels, 2 runs: 11 s (1 atom, 17×17×17 k-mesh) and 15 min (10 atoms, 560 k-points, spin-polarised) on 16 vCPUs.", "VASP, r²SCAN ΔSCF core-level binding energy from a ground state and a core-hole run, 2 runs (3×3×3 k-mesh): 15 min (27 atoms) and 31 min (60 atoms, spin-polarised) on 16 vCPUs (AMD EPYC).", "Together these used 17 vCPU-hours.", "Its runs, timed or not, include those on its reference."]}}